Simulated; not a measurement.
{"formula": "BaSb", "space_group": "P-62m", "property": "refractive index and optical absorption", "method": {"name": "r²SCAN+rVV10 by independent particles, moved to HSE06's gap, without excitons, local fields, phonons or spin–orbit coupling", "program": "dft", "known_error": "In our tests on 54 crystals with direct gaps over 1.2 eV, it missed the refractive index measured below the gap by 3% on average, while Abbe numbers were about a quarter too high, and absorption near the edge was often only half the measured."}, "notes": ["Local fields, which are strong in a molecule or a molecular ion, would lower the index most along its bonds, and can halve the birefringence. If p, d or f levels of Sb form a band edge, spin–orbit coupling mixes them, which can brighten a weak or forbidden transition, though not one that parity forbids, and can shrink the spread between polarisations.", "The remaining notes are on the crystal's structure and ground state.", "With spin–orbit coupling a gap in r²SCAN+rVV10 is usually too narrow, so it needn't be nearer the real one than the gap without."], "caution": "Some of these results are doubtful; see the notes after them.", "values": {"refractive_index_at_long_wavelengths": 2.89, "electronic_permittivity": 8.47, "refractive_index_at_589_nm": 3.71, "refractive_index_at_589_nm_by_polarisation": {"across c": 2.89, "along c": 5.34}, "birefringence_at_long_wavelengths": 0.812, "birefringence_at_589_nm": 2.45, "abbe_number": null, "onset_of_direct_absorption_at_1_per_μm_eV": 1.62, "onset_above_band_gap_eV": 0.91, "onset_of_direct_absorption_at_10_per_μm_eV": 1.91, "direct_absorption_at_589_nm_per_μm": 12, "efficiency_of_an_ideal_solar_cell_0.5_μm_thick_by_direct_absorption_percent": 10.5}, "structure": {"cell": {"a": 9.282, "c": 6.895}, "sites": [["Ba", "3f", 0.3137, 0, 0], ["Ba", "3g", 0.6482, 0, 0.5], ["Sb", "2e", 0, 0, 0.2925], ["Sb", "4h", "1/3", "2/3", 0.2125]], "relaxed_in": "r²SCAN+rVV10", "starting_structure": "a calculated one from the Open Quantum Materials Database"}, "ground_state": {"method": "r²SCAN+rVV10", "program": "dft", "energy_above_hull_meV_per_atom": 2, "magnetic_order": "none"}, "notes_on_the_results": {"notes": ["Every transition is moved up by 0.35 eV, which makes the least direct gap 1.16 eV, as in HSE06. The band gap in HSE06 is 0.71 eV, and without phonons nothing is absorbed between the two.", "The transition across r²SCAN+rVV10's least direct gap, at A, is weak: its Kane energy 2|p|²/m is 0.04 eV, as a mean over polarisations (0.06 across c and 0.00 along c). That is summed over the 2 transitions within about 0.03 eV of the lowest. The first transition at that point whose mean Kane energy is 1 eV or more lies 0.92 eV higher.", "Direct absorption that is under 1 per μm, but can still matter in a thick piece, begins at the least direct gap of 1.16 eV.", "Some polarisation reaches 1 per μm at 1.56 eV, and at 1.67 eV all of them do, a spread of 0.11 eV. By axis, it is first reached at 1.67 eV across c and 1.56 eV along c.", "Up to 8 eV, the mean ε₂, smoothed, has peaks of 11 at 2.6 eV and 12 at 4.4 eV.", "Light of 589 nm lies above the direct gap, so the index there is the real part of a complex one, which we haven't tested and which can change fast with the wavelength. The mean index doesn't rise from 656 nm to 486, where it is 3.65 and 3.56, so it has no Abbe number.", "The mean indices, the absorption, its onsets and the efficiency are from n and k averaged over the three principal polarisations, whose permittivities are the eigenvalues of the complex tensor. The electronic permittivity is the mean of those eigenvalues in the static limit, and so needn't be the mean index squared. At 589 nm the three polarisations have indices of 2.89, 2.89 and 5.34, and coefficients 4πk/λ of 5.3, 5.3 and 27 per μm. Where the polarisations differ much, a real film or powder can be far from their mean, depending on its grains' size and orientation.", "Sunlight (AM1.5G) offers 60.2 mA/cm² above the band gap of 0.71 eV, of which a film 500 nm thick on a mirror, with no reflection at its front, absorbs 27.6 by direct transitions. With only the radiative loss of a perfect absorber with that gap, a film's efficiency would be 10.5%. With so indirect a gap a real film also absorbs with a phonon's help, as silicon does, and could be far more efficient.", "Spin–orbit coupling, which is left out, narrows the least direct gap by 0.09 eV, and may move the onsets by as much.", "The onsets share the error of HSE06's gap. In our tests on 27 semiconductors to which it gave under 1 eV, HSE06 missed the measured gap by 0.2 eV on average.", "The remaining notes are on the crystal's structure and ground state.", "In r²SCAN+rVV10, a gap as narrow as this crystal's is often half the real one, or less."]}, "run_times": {"this_property": ["HSE06 single point with band energies (12 atoms, 36 k-points, bands at 2 k-points): 48 s on 16 vCPUs (AMD EPYC).", "r²SCAN+rVV10 single point with independent-particle optics, 2 runs (12 atoms, 80 k-points): 84 s (1 k-point for the optics, 53 empty bands) and 21 min (115 empty bands) on 4 vCPUs (AMD EPYC).", "Together these used 1.7 vCPU-hours."]}}